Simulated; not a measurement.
{"formula": "Rb2LiSrBr5", "space_group": "Cmc2_1", "property": "orbital make-up of the electronic states", "method": {"name": "r²SCAN+rVV10, with Löwdin's projections of the states", "program": "our DFT code", "known_error": "In our tests on 61 crystals, our DFT code and VASP agreed within 0.05 eV on a centre and 1 point on a share nine times in ten, but another choice of orbitals often changes a share by 10 to 60% of itself, and typically moves a centre by 0.1 eV, or by 0.3 for an early metal's d and 0.7 for a metal's p."}, "notes": ["Our DFT code projects the states on free atoms' orbitals, made orthogonal by Löwdin's method, and our own script averages over energy, so counts and shares are approximate.", "A shell's centre is the mean energy of the middle 80% of its filled states, over all its element's atoms, and its marks are the means around their 10% and 90% points. Its count includes its share of the bonds, so a formally empty shell has one too.", "Energies are from the valence-band top, and states are counted down to −17 eV. A shell may have gaps between its marks, so its centre is a mean and needn't be a level. Weight in a distant band can pull a mark far out, and the centre too.", "The shares of the highest filled and the lowest empty state are means over any states that are degenerate with them. Those within 0.3 eV can differ, since a flatter band nearby can outweigh that state.", "The empty d shell of Sr is projected on for the shares, and not for the counts.", "The d shell of Sr is wide enough to take in part of the neighbours' states, so its weight in the filled states can be too high.", "These states are calculated without spin–orbit coupling, which would split Br 4p and Rb 4p.", "The remaining notes are on the crystal's structure and ground state.", "The gap of a halide in r²SCAN+rVV10 is typically 25 to 35% too narrow, by our tests."], "caution": "Some of these results are doubtful; see the notes after them.", "structure": {"cell": {"a": 4.542, "b": 19.121, "c": 13.878}, "sites": [["Rb", "4a", 0, 0.1072, 0], ["Rb", "4a", 0, 0.1268, 0.3567], ["Li", "4a", 0, 0.4561, 0.2566], ["Sr", "4a", 0, 0.1983, 0.6627], ["Br", "4a", 0, 0.0395, 0.6716], ["Br", "4a", 0, 0.2923, 0.0165], ["Br", "4a", 0, 0.3167, 0.3109], ["Br", "4a", 0, 0.3535, 0.6769], ["Br", "4a", 0, 0.4932, 0.9172]], "relaxed_in": "r²SCAN+rVV10", "starting_structure": "a calculated one from the Alexandria database"}, "values": {"filled_shells": {"Rb 4p": {"electrons_per_atom": 6.0, "centre_eV": -8.82, "lower_mark_eV": -8.9, "upper_mark_eV": -8.7}, "Br 4p": {"electrons_per_atom": 5.8, "centre_eV": -0.96, "lower_mark_eV": -1.8, "upper_mark_eV": -0.2}}, "shares_within_0.3_eV_of_the_valence_band_top_percent": {"Br 4p": 98, "the rest": 2}, "shares_within_0.3_eV_of_the_conduction_band_bottom_percent": {"Sr 4d": 44, "Br 4p": 2, "the rest": 53}, "shares_of_the_highest_filled_state_percent": {"Br 4p": 99, "the rest": 1}, "shares_of_the_lowest_empty_state_percent": {"Sr 4d": 5, "the rest": 94}}, "ground_state": {"method": "r²SCAN+rVV10", "program": "our DFT code", "energy_above_hull_meV_per_atom": 17, "magnetic_order": "none"}, "notes_on_the_results": {"notes": ["The highest energy at which Rb 4p holds most of the states is −8.71 eV, and the next band begins 6.50 eV above that.", "The rest of the states lies in shells that aren't named, such as most elements' outer s, or in no orbital, as between the atoms. At the conduction-band bottom it is so large that the named shells are a poor description. Most metals' empty p shells aren't projected on, so their neighbours' counts and shares take in part of that weight."]}, "run_times": {"this_property": ["Our DFT code, r²SCAN+rVV10 single point with density of states, 2 runs (18 atoms, 108 k-points, 676-point k-mesh for the density of states): 2.6 to 3.1 min each on 16 vCPUs (Intel Xeon).", "Of these, the runs added for the analysis of the shells (methods run: r²SCAN+rVV10) used 42 vCPU-minutes.", "Of these, the runs added for the analysis of the band edges (methods run: r²SCAN+rVV10) used 50 vCPU-minutes.", "A calculation may also rest on runs that weren't added for it."]}}